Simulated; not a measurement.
{"material": "amorphous SiO₂/largely crystalline HfO₂ with an oxide layer of 50% In and 50% Li", "family": "dipole layers between amorphous silica and largely crystalline hafnia", "design": {"dopant": "Li", "codopant": "In", "share": 50}, "added_cations_1e14_per_cm2": {"In": 3.63, "Li": 3.63}, "method": "Learned potentials made this structure. NEP89 quenched the two films, and PET-MAD relaxed them, and then, with every mass set to 25 u, melted the middle of the stack at 5000 K, held it at 3200 K for 4.5 ps, cooled it to 1400 K in 9 ps and then to 100 K, and relaxed it. r²SCAN at 500 eV (PAW, Γ point, dipole correction) then relaxed it for up to 12 steps, towards 0.12 eV/Å. Atoms tagged 0 stayed where the potentials put them, and those tagged 2 moved as one body. The undoped stacks' and crystalline oxides' values were calculated beforehand in the DFT code, with the same PAW files. A threshold shift is the vacuum step of a blank, which is the same stack with a layer of HfO₂, less this stack's.", "check_against_measurements": "This method missed its check: for six elements, differences between mean shifts were 0.32 V off, where 0.25 was allowed and predicting no change gives 0.44. That supports a large change's direction, and not its size. The other quantities are unchecked. No measured shift was compared for In. No measured shift was compared for Li.", "limits": "There is no silicon channel, gate metal or fixed charge, and the layer was put at the interface by hand. The potentials have no explicit long-range electrostatics. PET-MAD's energies favour large dipoles more than r²SCAN's do, so it probably exaggerates differences between layers. The slab's free faces can set its gap. The melt's height is fixed by an assumed volume for each oxide, which the added thickness mostly repeats.", "note": "This is one small glass. Its step scatters from glass to glass by 0.6 to 1.2 V, depending on the layer, so only the mean of many is a prediction. A state's shares are as the DFT code divides it among the atoms, and another division would give other shares.", "zero_of_the_shifts": "The blank only adds HfO₂ to HfO₂, which should shift nothing, yet its vacuum step lies 0.26 ± 0.05 V from that of the stack with no layer, for an unknown cause. So the zero of these shifts is unsure by about that much, and those from the blank were mostly more negative than the measured ones.", "threshold_shift_of_all_cells_V": {"mean": -0.662, "standard_error": 0.074, "cells": 127, "mean_from_the_stack_with_no_layer": -0.394}, "r2SCAN": {"vacuum_step_hafnia_less_silica_eV": -2.272, "slab_gap_eV": 3.479, "highest_filled_state_shares": {"O": 0.95, "Si": 0.02, "Hf": 0.01, "In": 0.02, "Li": 0.0}, "lowest_empty_state_shares": {"O": 0.53, "Si": 0.02, "Hf": 0.08, "In": 0.35, "Li": 0.01}, "threshold_shift_V": 0.679, "largest_force_left_eV_per_angstrom": 0.07, "dopants": {"In": {"effective_coordination_number": 4.44, "oxygen_bond_angstrom": 2.119, "share_of_its_oxygens_on_Si": 0.27, "share_of_its_oxygens_on_Hf": 0.8}, "Li": {"effective_coordination_number": 3.41, "oxygen_bond_angstrom": 2.001, "share_of_its_oxygens_on_Si": 0.27, "share_of_its_oxygens_on_Hf": 0.8}}, "Si_O_Si_bridges": 43, "oxygens_on_one_Si": 10, "O_O_bonds": 0}, "structure_from_the_learned_potentials": {"cell_angstrom": [10.5, 10.5, 28.0], "elements": "O O O Si O Si O Si O O O Si Si O Si O Si O O Si O O O Si Si O O O Si Si O Si O Si O Si O Si O Si O O Si O Si O O O O Si O O O O O O O O O O Si O Si O Si O O O O O Si O O O O O Hf O Hf Hf Hf Hf O O O O Hf O O Hf O O Hf O O Hf O O Hf O O O Hf O O O O Hf O Hf Hf O O O Hf O Hf O Hf O Hf O O Hf O O O O O O O O O O Hf Hf O Hf O Hf O O Hf O O O In O In O In O Li Li O O Li Li O In", "tags": "0001011001011100000101101101110001101010100110110100101011000011010100011111211122112121222222122211211121212212221112121112222121121121221221121111111111111111", "positions_angstrom": [[5.747, 2.725, 7.505], [1.735, 3.892, 5.537], [0.318, 4.396, 7.683], [6.214, 3.145, 8.986], [6.294, 5.914, 7.366], [4.63, 3.733, 11.421], [10.125, 5.521, 10.071], [0.259, 4.372, 6.056], [9.318, 0.576, 5.275], [8.994, 7.147, 11.72], [5.131, 6.697, 5.27], [7.472, 8.583, 15.782], [0.803, 4.925, 9.121], [8.108, 1.445, 11.868], [8.843, 1.992, 5.935], [10.344, 5.91, 5.653], [7.461, 5.685, 8.468], [9.013, 8.357, 5.915], [1.593, 8.544, 7.639], [6.49, 9.251, 10.955], [6.5, 4.325, 5.315], [5.63, 8.967, 9.622], [10.061, 10.054, 12.24], [5.953, 2.95, 5.916], [1.668, 7.8, 9.061], [6.486, 7.912, 11.866], [3.918, 0.04, 8.502], [1.487, 5.683, 14.728], [10.359, 6.913, 10.925], [4.232, 8.962, 8.848], [9.634, 3.344, 5.445], [9.035, 6.769, 6.117], [1.346, 0.962, 8.308], [1.813, 3.129, 11.42], [4.158, 5.052, 12.228], [6.416, 5.857, 5.736], [0.285, 8.08, 9.853], [2.049, 9.017, 6.157], [6.512, 1.785, 9.807], [10.226, 0.905, 8.338], [7.232, 6.417, 9.883], [4.352, 7.884, 7.608], [3.193, 3.701, 6.265], [1.834, 6.182, 8.899], [7.455, 6.611, 11.506], [0.735, 9.336, 5.299], [3.005, 8.404, 9.787], [1.585, 4.348, 12.521], [9.304, 1.963, 7.504], [6.542, 1.511, 11.41], [8.743, 6.346, 7.69], [9.842, 10.011, 7.612], [1.161, 6.81, 11.854], [4.4, 3.028, 5.352], [8.006, 9.68, 10.593], [3.531, 5.275, 6.746], [5.132, 3.987, 9.882], [0.948, 1.957, 12.05], [7.236, 1.981, 5.6], [2.794, 10.474, 6.264], [9.833, 9.723, 6.012], [7.792, 6.409, 5.162], [9.093, 0.26, 11.18], [5.845, 2.807, 12.137], [3.943, 6.858, 6.372], [9.803, 0.929, 9.886], [7.516, 4.09, 8.785], [8.649, 8.589, 14.727], [2.828, 7.73, 5.559], [3.059, 2.506, 7.387], [2.815, 0.906, 7.617], [5.844, 0.067, 11.726], [1.499, 5.568, 18.079], [6.081, 8.149, 19.074], [1.904, 2.643, 14.936], [7.666, 2.356, 16.768], [0.461, 5.578, 22.408], [1.865, 8.426, 13.807], [5.47, 6.501, 16.153], [0.408, 0.923, 18.947], [2.212, 8.242, 21.303], [7.46, 5.579, 22.408], [10.197, 3.908, 16.263], [9.094, 0.216, 18.839], [7.462, 6.831, 20.824], [6.181, 5.357, 17.879], [9.21, 8.242, 21.306], [5.636, 2.776, 19.045], [7.459, 4.107, 21.02], [5.707, 2.991, 21.31], [0.46, 9.357, 21.02], [9.209, 4.431, 22.835], [7.462, 0.326, 22.414], [7.458, 1.58, 20.832], [7.503, 9.824, 16.821], [0.46, 0.326, 22.414], [5.715, 9.679, 22.835], [2.21, 4.429, 22.838], [2.53, 6.2, 13.121], [2.124, 8.203, 19.198], [7.463, 9.36, 21.017], [9.376, 2.874, 14.122], [3.78, 8.911, 18.251], [9.568, 2.797, 19.201], [5.705, 1.623, 22.786], [7.455, 7.2, 16.721], [2.208, 6.871, 22.776], [0.411, 7.15, 18.586], [5.71, 6.874, 22.778], [3.959, 5.578, 22.406], [3.935, 1.68, 18.754], [3.957, 4.105, 21.018], [9.208, 9.678, 22.838], [9.212, 1.621, 22.786], [2.374, 1.022, 15.993], [3.393, 9.705, 16.456], [0.658, 3.898, 14.306], [2.208, 1.619, 22.789], [0.367, 3.968, 18.159], [5.708, 4.433, 22.832], [7.608, 6.477, 18.694], [9.407, 5.536, 18.572], [3.972, 2.128, 16.8], [2.208, 2.988, 21.313], [0.46, 6.83, 20.823], [3.96, 6.831, 20.823], [2.213, 9.676, 22.833], [2.375, 0.25, 18.455], [9.213, 6.872, 22.78], [8.967, 8.102, 19.131], [0.552, 1.811, 17.184], [0.46, 1.578, 20.831], [2.045, 2.8, 19.158], [5.535, 4.703, 15.347], [9.208, 2.991, 21.312], [9.384, 2.029, 15.884], [3.957, 1.58, 20.831], [5.713, 8.242, 21.304], [3.958, 7.218, 17.186], [3.962, 0.326, 22.413], [3.965, 9.358, 21.02], [0.594, 7.862, 16.806], [7.256, 9.842, 18.758], [0.46, 4.106, 21.021], [0.402, 0.281, 15.153], [3.091, 0.342, 14.158], [1.294, 0.214, 13.07], [1.444, 3.684, 9.94], [5.848, 3.414, 16.928], [5.215, 0.012, 18.661], [0.146, 8.633, 14.986], [7.146, 5.362, 12.427], [5.557, 5.421, 13.446], [7.766, 2.352, 18.804], [5.958, 8.391, 15.19], [4.122, 6.852, 14.33], [2.146, 6.432, 16.445], [7.876, 3.658, 12.857], [3.376, 2.704, 11.366], [3.853, 8.912, 14.59]]}, "structure_after_r2SCAN": {"cell_angstrom": [10.5, 10.5, 28.0], "elements": "O O O Si O Si O Si O O O Si Si O Si O Si O O Si O O O Si Si O O O Si Si O Si O Si O Si O Si O Si O O Si O Si O O O O Si O O O O O O O O O O Si O Si O Si O O O O O Si O O O O O Hf O Hf Hf Hf Hf O O O O Hf O O Hf O O Hf O O Hf O O Hf O O O Hf O O O O Hf O Hf Hf O O O Hf O Hf O Hf O Hf O O Hf O O O O O O O O O O Hf Hf O Hf O Hf O O Hf O O O In O In O In O Li Li O O Li Li O In", "tags": "0001011001011100000101101101110001101010100110110100101011000011010100011111211122112121222222122211211121212212221112121112222121121121221221121111111111111111", "positions_angstrom": [[5.747, 2.725, 7.505], [1.735, 3.892, 5.537], [0.318, 4.396, 7.683], [6.227, 3.133, 8.979], [6.294, 5.914, 7.366], [4.639, 3.705, 11.398], [10.14, 5.513, 10.074], [0.259, 4.372, 6.056], [9.318, 0.576, 5.275], [9.007, 7.142, 11.72], [5.131, 6.697, 5.27], [7.514, 8.565, 15.65], [0.813, 4.934, 9.108], [8.106, 1.401, 11.868], [8.843, 1.992, 5.935], [10.344, 5.91, 5.653], [7.461, 5.685, 8.468], [9.013, 8.357, 5.915], [1.593, 8.544, 7.639], [6.492, 9.229, 10.941], [6.5, 4.325, 5.315], [5.621, 8.95, 9.621], [10.093, 10.024, 12.183], [5.953, 2.95, 5.916], [1.663, 7.806, 9.057], [6.495, 7.895, 11.861], [3.918, 0.04, 8.502], [1.509, 5.723, 14.642], [10.361, 6.922, 10.904], [4.227, 8.96, 8.841], [9.634, 3.344, 5.445], [9.035, 6.769, 6.117], [1.346, 0.962, 8.308], [1.831, 3.139, 11.37], [4.19, 5.043, 12.18], [6.416, 5.857, 5.736], [0.263, 8.082, 9.82], [2.049, 9.017, 6.157], [6.535, 1.771, 9.798], [10.226, 0.905, 8.338], [7.242, 6.424, 9.878], [4.352, 7.884, 7.608], [3.193, 3.701, 6.265], [1.839, 6.192, 8.89], [7.474, 6.603, 11.496], [0.735, 9.336, 5.299], [2.998, 8.413, 9.787], [1.618, 4.376, 12.444], [9.304, 1.963, 7.504], [6.546, 1.481, 11.396], [8.743, 6.346, 7.69], [9.842, 10.011, 7.612], [1.174, 6.84, 11.814], [4.4, 3.028, 5.352], [8.003, 9.659, 10.569], [3.531, 5.275, 6.746], [5.137, 3.963, 9.865], [0.93, 1.985, 11.983], [7.236, 1.981, 5.6], [2.794, 10.474, 6.264], [9.833, 9.723, 6.012], [7.792, 6.409, 5.162], [9.093, 0.234, 11.157], [5.852, 2.781, 12.12], [3.943, 6.858, 6.372], [9.788, 0.934, 9.878], [7.516, 4.09, 8.785], [8.687, 8.548, 14.59], [2.828, 7.73, 5.559], [3.059, 2.506, 7.387], [2.815, 0.906, 7.617], [5.844, 0.04, 11.719], [1.526, 5.573, 17.954], [6.125, 8.123, 18.947], [1.89, 2.68, 14.815], [7.703, 2.334, 16.64], [0.487, 5.55, 22.27], [1.944, 8.456, 13.696], [5.48, 6.514, 16.021], [0.447, 0.927, 18.804], [2.238, 8.214, 21.165], [7.486, 5.55, 22.27], [10.222, 3.914, 16.153], [9.13, 0.214, 18.711], [7.488, 6.802, 20.686], [6.206, 5.337, 17.75], [9.236, 8.213, 21.168], [5.669, 2.761, 18.918], [7.485, 4.078, 20.882], [5.734, 2.963, 21.172], [0.486, 9.329, 20.882], [9.235, 4.402, 22.697], [7.488, 0.298, 22.276], [7.484, 1.552, 20.694], [7.565, 9.805, 16.688], [0.487, 0.297, 22.276], [5.741, 9.651, 22.697], [2.236, 4.4, 22.699], [2.569, 6.22, 13.047], [2.132, 8.197, 19.061], [7.489, 9.331, 20.879], [9.376, 2.909, 14.013], [3.788, 8.923, 18.114], [9.601, 2.78, 19.068], [5.731, 1.594, 22.648], [7.474, 7.19, 16.595], [2.235, 6.842, 22.637], [0.428, 7.146, 18.443], [5.736, 6.845, 22.64], [3.985, 5.55, 22.268], [3.978, 1.665, 18.617], [3.983, 4.077, 20.88], [9.234, 9.649, 22.7], [9.238, 1.592, 22.648], [2.396, 1.061, 15.852], [3.416, 9.716, 16.319], [0.651, 3.955, 14.209], [2.234, 1.59, 22.65], [0.393, 3.974, 18.042], [5.734, 4.404, 22.694], [7.625, 6.454, 18.558], [9.436, 5.53, 18.456], [3.99, 2.147, 16.674], [2.234, 2.96, 21.175], [0.486, 6.802, 20.684], [3.987, 6.803, 20.684], [2.239, 9.648, 22.695], [2.412, 0.241, 18.333], [9.239, 6.843, 22.642], [8.976, 8.101, 18.994], [0.595, 1.811, 17.041], [0.486, 1.55, 20.693], [2.069, 2.781, 19.031], [5.547, 4.708, 15.227], [9.234, 2.962, 21.174], [9.421, 2.026, 15.743], [3.983, 1.551, 20.692], [5.739, 8.214, 21.166], [3.991, 7.225, 17.083], [3.989, 0.297, 22.275], [3.991, 9.33, 20.881], [0.597, 7.873, 16.67], [7.313, 9.808, 18.62], [0.486, 4.077, 20.882], [0.425, 0.292, 15.023], [3.136, 0.399, 14.032], [1.346, 0.23, 12.945], [1.484, 3.69, 9.89], [5.891, 3.409, 16.791], [5.252, -0.006, 18.52], [0.186, 8.642, 14.824], [7.185, 5.339, 12.403], [5.587, 5.374, 13.387], [7.802, 2.321, 18.658], [5.994, 8.402, 15.067], [4.153, 6.87, 14.255], [2.17, 6.461, 16.335], [7.897, 3.621, 12.788], [3.384, 2.682, 11.349], [3.927, 8.963, 14.444]]}, "run_times": ["melt and quench of 2 cells with the learned potential PET-MAD, 64 runs (160 atoms): 4,083 to 8,524 s each on 4 vCPUs (AMD EPYC).", "r²SCAN relaxation, 127 runs (160 atoms): 105 to 904 s each on 16 vCPUs (AMD EPYC, Intel Xeon).", "HSE06 single point, 4 runs (160 atoms): 442 to 1,433 s each on 16 vCPUs (AMD EPYC, Intel Xeon)."]}